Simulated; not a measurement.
{"series": "recombinative desorption, as the cover of the other sites changes (reaction: H* + H* → H₂(g); crystal: Si; face: (001)-2×1 with rebonded SB steps; at the two atoms of the upper terrace's last dimer (Ge–H and Ge–H))", "what_changes": "the cover of the other sites", "about": "These values are gathered from the members' own records, and the series may have further members that aren't given here. A pair of members is compared in the methods that have both. The methods disagree on it if two put it in opposite orders, each by more than any stated margin, and it's otherwise too close to tell if one is within that margin. Signs are counted likewise. A percentage is null where the mean size is within the margin. Agreement between methods doesn't show that they're right.", "quantities": [{"quantity": "the barrier from the lowest earlier minimum on the surface to the saddle, in eV", "methods_and_checks": [{"for": ["H"], "about": "Plane-wave PAW DFT on slabs in the DFT code, with no zero-point terms. A learned potential proposed the structures, r²SCAN+rVV10 converged them, and any other method is a single point on those. This sort of step missed our check against measurements. Against 6 measured barriers to the desorption of H₂ from Si, Ge and diamond, and of HCl and HBr from Ge, with zero-point terms added and the lowest of our mechanisms for each, r²SCAN+rVV10 was off by 0.33 eV on average (15% of their mean size), and too high in 4. On the same structures the error was 0.34 eV (15%) in HSE06-D3(BJ), 0.43 eV (19%) in rev-vdW-DF2, 0.49 eV (21%) in RPBE. Of 8 differences over 0.3 eV between those cases, r²SCAN+rVV10 had the right sign in 8, and was off by 0.63 eV (39%) on average. Most of the references rest on desorption peaks with an assumed prefactor, and are uncertain by about 15%. The largest misses, on diamond, are each for one mechanism. RPBE has no dispersion term, so can put a state that dispersion binds, as it does a large adsorbed molecule, far too high. The methods' agreement is therefore also counted without it. A value “on a cluster” is a hybrid's on the slab, corrected to the named method on a cluster that is cut from it, and so isn't independent of that hybrid's."}, {"for": ["none"], "about": "Plane-wave PAW DFT on slabs in the DFT code, with no zero-point terms. A learned potential proposed the structures, r²SCAN+rVV10 converged them, and any other method is a single point on those. This sort of step missed our check against measurements. Against 6 measured barriers to the desorption of H₂ from Si, Ge and diamond, and of HCl and HBr from Ge, with zero-point terms added and the lowest of our mechanisms for each, r²SCAN+rVV10 was off by 0.33 eV on average (15% of their mean size), and too high in 4. On the same structures the error was 0.34 eV (15%) in HSE06-D3(BJ), 0.43 eV (19%) in rev-vdW-DF2, 0.49 eV (21%) in RPBE. Of 8 differences over 0.3 eV between those cases, r²SCAN+rVV10 had the right sign in 8, and was off by 0.63 eV (39%) on average. Most of the references rest on desorption peaks with an assumed prefactor, and are uncertain by about 15%. The largest misses, on diamond, are each for one mechanism. RPBE has no dispersion term, so can put a state that dispersion binds, as it does a large adsorbed molecule, far too high. The methods' agreement is therefore also counted without it."}], "members": [{"member": "H", "r²SCAN+rVV10": 2.08, "CCSD(T) on a cluster": 2.34, "HSE06-D3(BJ)": 2.12, "rev-vdW-DF2": 1.79, "RPBE": 1.83, "ωB97M-V on a cluster": 2.44}, {"member": "none", "note": "Its own record lists a doubt.", "r²SCAN+rVV10": 1.91, "HSE06-D3(BJ)": 1.96, "rev-vdW-DF2": 1.63, "RPBE": 1.66}], "agreement": {"margin": 0.03, "all methods but CCSD(T) on a cluster and RPBE and ωB97M-V on a cluster": {"on_each_member's_sign": {"agree": 2, "disagree": 0}, "on_each_pair's_order": {"agree": 1, "disagree": 0}}, "all methods": {"on_each_member's_sign": {"agree": 2, "disagree": 0}, "on_each_pair's_order": {"agree": 1, "disagree": 0}}, "HSE06-D3(BJ) against r²SCAN+rVV10": {"on_each_member's_sign": {"agree": 2, "disagree": 0}, "on_each_pair's_order": {"agree": 1, "disagree": 0}, "mean_difference": 0.045, "mean_absolute_difference_as_percent_of_the_mean_size": 2.3, "mean_absolute_difference_in_changes_between_members_as_percent_of_their_mean_size": 5.9}, "rev-vdW-DF2 against r²SCAN+rVV10": {"on_each_member's_sign": {"agree": 2, "disagree": 0}, "on_each_pair's_order": {"agree": 1, "disagree": 0}, "mean_difference": -0.285, "mean_absolute_difference_as_percent_of_the_mean_size": 14.3, "mean_absolute_difference_in_changes_between_members_as_percent_of_their_mean_size": 5.9}, "RPBE against r²SCAN+rVV10": {"on_each_member's_sign": {"agree": 2, "disagree": 0}, "on_each_pair's_order": {"agree": 1, "disagree": 0}, "mean_difference": -0.25, "mean_absolute_difference_as_percent_of_the_mean_size": 12.5, "mean_absolute_difference_in_changes_between_members_as_percent_of_their_mean_size": 0.0}}}, {"quantity": "the largest rise on the whole way from the reactants to the products, any desorption included, in eV", "methods_and_checks": [{"for": ["H"], "about": "Plane-wave PAW DFT on slabs in the DFT code, with no zero-point terms. A learned potential proposed the structures, r²SCAN+rVV10 converged them, and any other method is a single point on those. This sort of step missed our check against measurements. Against 6 measured barriers to the desorption of H₂ from Si, Ge and diamond, and of HCl and HBr from Ge, with zero-point terms added and the lowest of our mechanisms for each, r²SCAN+rVV10 was off by 0.33 eV on average (15% of their mean size), and too high in 4. On the same structures the error was 0.34 eV (15%) in HSE06-D3(BJ), 0.43 eV (19%) in rev-vdW-DF2, 0.49 eV (21%) in RPBE. Of 8 differences over 0.3 eV between those cases, r²SCAN+rVV10 had the right sign in 8, and was off by 0.63 eV (39%) on average. Most of the references rest on desorption peaks with an assumed prefactor, and are uncertain by about 15%. The largest misses, on diamond, are each for one mechanism. RPBE has no dispersion term, so can put a state that dispersion binds, as it does a large adsorbed molecule, far too high. The methods' agreement is therefore also counted without it. A value “on a cluster” is a hybrid's on the slab, corrected to the named method on a cluster that is cut from it, and so isn't independent of that hybrid's."}, {"for": ["none"], "about": "Plane-wave PAW DFT on slabs in the DFT code, with no zero-point terms. A learned potential proposed the structures, r²SCAN+rVV10 converged them, and any other method is a single point on those. This sort of step missed our check against measurements. Against 6 measured barriers to the desorption of H₂ from Si, Ge and diamond, and of HCl and HBr from Ge, with zero-point terms added and the lowest of our mechanisms for each, r²SCAN+rVV10 was off by 0.33 eV on average (15% of their mean size), and too high in 4. On the same structures the error was 0.34 eV (15%) in HSE06-D3(BJ), 0.43 eV (19%) in rev-vdW-DF2, 0.49 eV (21%) in RPBE. Of 8 differences over 0.3 eV between those cases, r²SCAN+rVV10 had the right sign in 8, and was off by 0.63 eV (39%) on average. Most of the references rest on desorption peaks with an assumed prefactor, and are uncertain by about 15%. The largest misses, on diamond, are each for one mechanism. RPBE has no dispersion term, so can put a state that dispersion binds, as it does a large adsorbed molecule, far too high. The methods' agreement is therefore also counted without it."}], "members": [{"member": "H", "r²SCAN+rVV10": 2.08, "CCSD(T) on a cluster": 2.34, "HSE06-D3(BJ)": 2.12, "rev-vdW-DF2": 1.79, "RPBE": 1.83, "ωB97M-V on a cluster": 2.44}, {"member": "none", "note": "Its own record lists a doubt.", "r²SCAN+rVV10": 1.91, "HSE06-D3(BJ)": 1.96, "rev-vdW-DF2": 1.63, "RPBE": 1.66}], "agreement": {"margin": 0.03, "all methods but CCSD(T) on a cluster and RPBE and ωB97M-V on a cluster": {"on_each_member's_sign": {"agree": 2, "disagree": 0}, "on_each_pair's_order": {"agree": 1, "disagree": 0}}, "all methods": {"on_each_member's_sign": {"agree": 2, "disagree": 0}, "on_each_pair's_order": {"agree": 1, "disagree": 0}}, "HSE06-D3(BJ) against r²SCAN+rVV10": {"on_each_member's_sign": {"agree": 2, "disagree": 0}, "on_each_pair's_order": {"agree": 1, "disagree": 0}, "mean_difference": 0.045, "mean_absolute_difference_as_percent_of_the_mean_size": 2.3, "mean_absolute_difference_in_changes_between_members_as_percent_of_their_mean_size": 5.9}, "rev-vdW-DF2 against r²SCAN+rVV10": {"on_each_member's_sign": {"agree": 2, "disagree": 0}, "on_each_pair's_order": {"agree": 1, "disagree": 0}, "mean_difference": -0.285, "mean_absolute_difference_as_percent_of_the_mean_size": 14.3, "mean_absolute_difference_in_changes_between_members_as_percent_of_their_mean_size": 5.9}, "RPBE against r²SCAN+rVV10": {"on_each_member's_sign": {"agree": 2, "disagree": 0}, "on_each_pair's_order": {"agree": 1, "disagree": 0}, "mean_difference": -0.25, "mean_absolute_difference_as_percent_of_the_mean_size": 12.5, "mean_absolute_difference_in_changes_between_members_as_percent_of_their_mean_size": 0.0}}}, {"quantity": "the reaction energy, in eV", "methods_and_checks": [{"for": ["H"], "about": "Plane-wave PAW DFT on slabs in the DFT code, with no zero-point terms. A learned potential proposed the structures, r²SCAN+rVV10 converged them, and any other method is a single point on those. This sort of step missed our check against measurements. Against 6 measured barriers to the desorption of H₂ from Si, Ge and diamond, and of HCl and HBr from Ge, with zero-point terms added and the lowest of our mechanisms for each, r²SCAN+rVV10 was off by 0.33 eV on average (15% of their mean size), and too high in 4. On the same structures the error was 0.34 eV (15%) in HSE06-D3(BJ), 0.43 eV (19%) in rev-vdW-DF2, 0.49 eV (21%) in RPBE. Of 8 differences over 0.3 eV between those cases, r²SCAN+rVV10 had the right sign in 8, and was off by 0.63 eV (39%) on average. Most of the references rest on desorption peaks with an assumed prefactor, and are uncertain by about 15%. The largest misses, on diamond, are each for one mechanism. RPBE has no dispersion term, so can put a state that dispersion binds, as it does a large adsorbed molecule, far too high. The methods' agreement is therefore also counted without it. A value “on a cluster” is a hybrid's on the slab, corrected to the named method on a cluster that is cut from it, and so isn't independent of that hybrid's."}, {"for": ["none"], "about": "Plane-wave PAW DFT on slabs in the DFT code, with no zero-point terms. A learned potential proposed the structures, r²SCAN+rVV10 converged them, and any other method is a single point on those. This sort of step missed our check against measurements. Against 6 measured barriers to the desorption of H₂ from Si, Ge and diamond, and of HCl and HBr from Ge, with zero-point terms added and the lowest of our mechanisms for each, r²SCAN+rVV10 was off by 0.33 eV on average (15% of their mean size), and too high in 4. On the same structures the error was 0.34 eV (15%) in HSE06-D3(BJ), 0.43 eV (19%) in rev-vdW-DF2, 0.49 eV (21%) in RPBE. Of 8 differences over 0.3 eV between those cases, r²SCAN+rVV10 had the right sign in 8, and was off by 0.63 eV (39%) on average. Most of the references rest on desorption peaks with an assumed prefactor, and are uncertain by about 15%. The largest misses, on diamond, are each for one mechanism. RPBE has no dispersion term, so can put a state that dispersion binds, as it does a large adsorbed molecule, far too high. The methods' agreement is therefore also counted without it."}], "members": [{"member": "H", "r²SCAN+rVV10": 1.48, "CCSD(T) on a cluster": 1.46, "HSE06-D3(BJ)": 1.48, "rev-vdW-DF2": 1.11, "RPBE": 1.0, "ωB97M-V on a cluster": 1.61}, {"member": "none", "note": "Its own record lists a doubt.", "r²SCAN+rVV10": 1.27, "HSE06-D3(BJ)": 1.26, "rev-vdW-DF2": 0.89, "RPBE": 0.76}], "agreement": {"margin": 0.03, "all methods but CCSD(T) on a cluster and RPBE and ωB97M-V on a cluster": {"on_each_member's_sign": {"agree": 2, "disagree": 0}, "on_each_pair's_order": {"agree": 1, "disagree": 0}}, "all methods": {"on_each_member's_sign": {"agree": 2, "disagree": 0}, "on_each_pair's_order": {"agree": 1, "disagree": 0}}, "HSE06-D3(BJ) against r²SCAN+rVV10": {"on_each_member's_sign": {"agree": 2, "disagree": 0}, "on_each_pair's_order": {"agree": 1, "disagree": 0}, "mean_difference": -0.005, "mean_absolute_difference_as_percent_of_the_mean_size": 0.4, "mean_absolute_difference_in_changes_between_members_as_percent_of_their_mean_size": 4.8}, "rev-vdW-DF2 against r²SCAN+rVV10": {"on_each_member's_sign": {"agree": 2, "disagree": 0}, "on_each_pair's_order": {"agree": 1, "disagree": 0}, "mean_difference": -0.375, "mean_absolute_difference_as_percent_of_the_mean_size": 27.3, "mean_absolute_difference_in_changes_between_members_as_percent_of_their_mean_size": 4.8}, "RPBE against r²SCAN+rVV10": {"on_each_member's_sign": {"agree": 2, "disagree": 0}, "on_each_pair's_order": {"agree": 1, "disagree": 0}, "mean_difference": -0.495, "mean_absolute_difference_as_percent_of_the_mean_size": 36.0, "mean_absolute_difference_in_changes_between_members_as_percent_of_their_mean_size": 14.3}}}]}